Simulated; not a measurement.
{"formula": "BaMn(BO3)2", "space_group": "R-3", "property": "band gap and magnetic moments under pressure", "method": {"name": "r²SCAN+U (U = 1.7 eV on Mn), from cells of slightly less and more volume with the shape and atoms relaxed, at 0 K", "program": "dft", "known_error": "In our tests of r²SCAN on nine mostly stiff crystals without moments, the gap's dE/d ln V was on average 1.0 eV from the measured one and its dE/dP 7 meV per GPa, though a soft crystal's error per GPa can be many times that, and those tests say nothing of a magnet's slopes."}, "notes": ["The remaining notes are on the crystal's structure and ground state.", "In our tests on oxides, the gap in r²SCAN with a U missed measured ones by 0.5 eV on average, and was about as often too wide as too narrow.", "r²SCAN+U can choose the wrong magnetic order, or give one to a crystal that really has none."], "caution": "Some of these results are doubtful; see the notes after them.", "structure": {"cell": {"a": 4.866, "c": 17.244}, "sites": [["Ba", "3a", 0, 0, 0], ["Mn", "3b", 0, 0, 0.5], ["B", "6c", 0, 0, 0.225], ["O", "18f", 0.0217, 0.4296, 0.8975]], "relaxed_in": "r²SCAN+U (U = 1.7 eV on Mn)", "starting_structure": "a calculated one from the Alexandria database"}, "values": {"gap_slope_with_pressure_meV_per_GPa": null, "gap_slope_with_log_volume_eV": null, "least_direct_gap_slope_with_log_volume_eV": -4.04, "log_moment_slope_with_log_volume": 0.42, "hydrostatic_bulk_modulus_GPa": 106}, "ground_state": {"method": "r²SCAN+U", "program": "dft", "energy_above_hull_meV_per_atom": 21, "band_gap_eV": 2.26, "magnetic_order": "antiferromagnetic", "kind_of_order_is_decided_in_this_method": false}, "notes_on_the_results": {"notes": ["With 2% less and more volume (steps of 0.02 in ln V), and the shape and atoms relaxed, in the same magnetic order, the pressure changes by +2.18 and −2.07 GPa, which is a bulk modulus of 106 GPa. Each 1% of volume changes a by 0.13% and c by 0.75%.", "The r²SCAN+U gap changes by +33 meV when squeezed and by −44 meV when stretched. Those make no single slope. The squeezed side alone gives a dE/d ln V of −1.67 eV and the stretched side −2.18, and neither counts as a result.", "The least direct gap changes by +78 meV when squeezed and by −84 meV when stretched, so its dE/d ln V is −4.04 eV and its dE/dP is 38.1 meV per GPa.", "The integral of the spin density's size, which is 0.34 μB per atom, changes by −0.82% when squeezed and by +0.87% when stretched, so d ln m/d ln V is 0.42.", "The remaining notes are on the crystal's structure and ground state.", "The magnetic order is undecided, since the lowest states are too close to rank with confidence.", "The gap depends on the order: in r²SCAN+U and on the same k-points, another state, with a net moment of 3.0 μB per formula unit, has a gap that is 0.08 eV narrower."]}, "run_times": {"this_property": ["r²SCAN+U relaxation in a fixed cell, 7 runs (20 atoms, 200 k-points, spin-polarised): from 16 s (2 steps) to 25 s (5 steps) on 16 vCPUs (AMD EPYC), summing to 2.4 min.", "r²SCAN+U single point with band energies, 3 runs (20 atoms, 200 k-points, bands at 26 k-points, spin-polarised): 14 to 18 s each on 16 vCPUs (AMD EPYC), summing to 47 s.", "Together these used 50 vCPU-minutes."]}}